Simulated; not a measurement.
{"formula": "Mg3PtCu2", "space_group": "P-3m1", "property": "plasma frequency and Fermi velocity", "method": {"name": "r²SCAN", "program": "The DFT code and BoltzTraP2 26.3.1", "known_error": "In our tests on 28 metals, its plasma frequencies missed the measured ones by 13% in the median and were mostly too high, most of all in the magnets Fe and FeSn, at 1.7 and 2.6 times the measured."}, "notes": ["BoltzTraP2 interpolated the bands from 846 irreducible k-points. The sums over the Fermi surface are at 300 K, without spin–orbit coupling. The plasma frequency is Drude's, unscreened. All electrons are taken to have one mean free path λ, which isn't calculated. Correlations that make electrons heavier are left out."], "values": {"plasma_frequency_eV": 7.07, "rms_fermi_velocity_1e5_m_per_s": 9.98, "resistivity_times_mean_free_path_1e-16_ohm_m2": 10.1, "lowest_plasma_frequency_eV": 6.94, "highest_plasma_frequency_eV": 7.14, "resistivity_times_mean_free_path_along_best_axis_1e-16_ohm_m2": 9.91, "resistivity_times_mean_free_path_along_worst_axis_1e-16_ohm_m2": 10.6}, "structure": {"cell": {"a": 4.42, "c": 10.839}, "sites": [["Mg", "2c", 0, 0, 0.2497], ["Mg", "2d", "1/3", "2/3", 0.0829], ["Mg", "2d", "1/3", "2/3", 0.583], ["Pt", "2d", "1/3", "2/3", 0.8328], ["Cu", "1a", 0, 0, 0], ["Cu", "1b", 0, 0, 0.5], ["Cu", "2d", "1/3", "2/3", 0.3331]], "relaxed_in": "r²SCAN", "starting_structure": "a calculated one from the Alexandria database"}, "ground_state": {"method": "r²SCAN", "program": "dft", "energy_above_hull_meV_per_atom": 61, "magnetic_order": "none"}, "notes_on_the_results": {"notes": ["The plasma frequency is 7.14 eV in the ab plane and 6.94 along c, with a root mean square of 7.07. On their own k-mesh, these sums have 0.29 states per eV and atom at the Fermi level.", "The resistivity times λ is 9.91 × 10⁻¹⁶ Ω m² in the ab plane and 10.6 along c, with a harmonic mean of 10.1."]}, "run_times": {"this_property": ["r²SCAN single point with band energies (12 atoms, 243 k-points, bands at 60 k-points): 20 s on 4 vCPUs (AMD EPYC).", "r²SCAN single point with band energies, 6 runs (12 atoms, 243 k-points): from 10 s (bands at 119 k-points) to 22 s (bands at 846 k-points) on 16 vCPUs (AMD EPYC), summing to 94 s.", "BoltzTraP2, band interpolation and Boltzmann transport, 4 runs (12 atoms, 8 bands): from 15 s (60 irreducible k-points) to 19 s (303 irreducible k-points) on 4 vCPUs (Intel Xeon), summing to 68 s.", "Together these used 31 vCPU-minutes."]}}